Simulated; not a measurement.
{"formula": "VO2F", "space_group": "Pnma", "property": "effective masses", "method": {"name": "r²SCAN+rVV10 without spin–orbit coupling or phonons, as the bare bands' conductivity masses, averaged over each edge's carriers at 300 K", "program": "The DFT code and BoltzTraP2 26.3.1"}, "notes": ["A carrier's mass is the harmonic mean over directions.", "The distance to the next band is the least at one k-point, among the states within 0.1 eV of the edge.", "Values are capped at 50 mₑ. A heavier mass is only rough, and the interpolation's noise can make it far too light.", "Coordinates of k are in the reciprocal axes of the conventional cell.", "The remaining notes are on the crystal's structure and ground state.", "In our tests on thirteen oxides of pentavalent V, the gap in r²SCAN was from 13% narrower than the measured one to 30% wider, and more often wider."], "caution": "Some of these results are doubtful; see the notes after them.", "structure": {"cell": {"a": 12.562, "b": 3.554, "c": 4.208}, "sites": [["V", "4c", 0.0924, 0.25, 0.1109], ["O", "4c", 0.0927, 0.25, 0.484], ["O", "4c", 0.4373, 0.25, 0.5027], ["F", "4c", 0.2253, 0.25, 0.0048]], "relaxed_in": "r²SCAN+rVV10", "starting_structure": "a calculated one from the Materials Project"}, "values": {"electron_mass_mₑ": 4.8, "electron_masses_by_direction_mₑ": {"along b": 2.4, "along c": 7.6, "along a": 13}, "electron_density_of_states_mass_mₑ": 5.2, "effective_density_of_conduction_states_at_300_K_per_cm3": 3e+20, "conduction_bottom_at": "Γ", "distance_to_the_next_conduction_band_eV": 0.0, "hole_mass_mₑ": 2.6, "hole_masses_by_direction_mₑ": {"along c": 1.2, "along b": 3.5, "along a": "over 50"}, "hole_density_of_states_mass_mₑ": 6.5, "effective_density_of_valence_states_at_300_K_per_cm3": 4.2e+20, "valence_top_at": "zone-boundary point k = (0, 0.5, 0.5)", "distance_to_the_next_valence_band_eV": 0.0}, "ground_state": {"method": "r²SCAN+rVV10", "program": "dft", "energy_above_hull_meV_per_atom": 8, "magnetic_order": "none"}, "notes_on_the_results": {"notes": ["Holes, whose edge lies at the zone-boundary point k = (0, 0.5, 0.5): 1.17 mₑ along c, 3.46 along b and 73 along a, with a harmonic mean of 2.59. Their density-of-states mass, with all bands and valleys, is 6.52 mₑ. Two bands meet at the edge, to within 5 meV.", "The remaining notes are on the crystal's structure and ground state.", "Another structure of this formula, one from the Materials Project in space group Cc, lies 8 meV per atom below the crystal."], "on_the_method": {"known_error": "We have no test on bands as narrow as its electrons', whose masses depend strongly on the functional, and whose real carriers often hop as small polarons, while in our tests the holes' masses of nine semiconductors were 13% off HSE06's."}}, "run_times": {"this_property": ["r²SCAN+rVV10 single point with band energies, 4 runs (16 atoms, 48 k-points): from 7 s (bands at 66 k-points) to 14 s (bands at 320 k-points) on 16 vCPUs (AMD EPYC), summing to 45 s.", "r²SCAN+rVV10 single point with band energies (16 atoms, 48 k-points, bands at 41 k-points): 10 s on 4 vCPUs (AMD EPYC).", "BoltzTraP2, band interpolation and Boltzmann transport (16 atoms, 8 bands, 321 irreducible k-points): 8 s on 4 vCPUs (AMD EPYC).", "Together these used 13 vCPU-minutes."]}}